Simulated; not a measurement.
{"formula": "ScAsS3", "space_group": "Pnma", "property": "Seebeck coefficient against doping and temperature", "of": {"carriers": "holes"}, "method": {"name": "Boltzmann equation at a constant relaxation time, on r²SCAN's bands with spin–orbit coupling and without rVV10", "program": "The DFT code and BoltzTraP2 26.3.1", "known_error": "In our only tests with gaps over 1 eV in r²SCAN, on three oxides and TiCoSb, whose gaps reach 2.2 eV, it fell short of all 14 measured coefficients, typically by a third. Our checks add no k-points between the lines that a note describes, so a value can occasionally be off by several times what they show, above all where many bands cross near an edge, as in a supercell."}, "notes": ["Each mass is that of one parabolic band with as many holes and the same conductivity or Seebeck coefficient. Those are of the holes alone, and count the undoped crystal's own among them.", "While one sign of carrier conducts, the coefficient depends on how the relaxation time changes with energy, and not on its length. The second set of values has scattering in proportion to the density of states, which in doped crystals missed measurements by more, nearly always falling short, and sometimes had the wrong sign.", "The highest power factor is sought among the dopings of 10¹⁷ to 10²¹ per cm³ that give the coefficient the carriers' own sign, and leave the Fermi level within 0.5 eV of the gap.", "Doping only moves the Fermi level in the static crystal's bands, which is crude at 10²¹ per cm³. Phonon drag and polarons are left out, and whether the crystal can be so doped or so heated isn't calculated."], "caution": "Some of these results are doubtful; see the notes after them.", "structure": {"cell": {"a": 9.532, "b": 3.614, "c": 12.889}, "sites": [["Sc", "4c", 0.1503, 0.25, 0.0364], ["As", "4c", 0.0607, 0.25, 0.639], ["S", "4c", 0.1624, 0.25, 0.478], ["S", "4c", 0.304, 0.25, 0.2062], ["S", "4c", 0.4926, 0.25, 0.6183]], "relaxed_in": "r²SCAN+rVV10", "starting_structure": "a calculated one from the Alexandria database"}, "values": {"net_doping_per_cm3": [1e+18, 1e+19, 1e+20, 1e+21], "seebeck_coefficient_microvolt_per_K": {"300 K": [573, 376, 192, 45], "600 K": [660, 463, 268, 91], "900 K": [230, 501, 313, 130]}, "seebeck_coefficient_with_scattering_by_density_of_states_microvolt_per_K": {"300 K": [504, 307, 128, 36], "600 K": [607, 410, 220, 73], "900 K": [-58, 449, 272, 98]}, "seebeck_coefficient_by_axis_microvolt_per_K": {"a": {"300 K": [564, 368, 181, 3], "600 K": [631, 433, 235, 31], "900 K": [644, 468, 270, 78]}, "b": {"300 K": [591, 394, 211, 72], "600 K": [691, 494, 299, 119], "900 K": [79, 526, 343, 154]}, "c": {"300 K": [551, 354, 168, -6], "600 K": [619, 420, 223, 18], "900 K": [610, 451, 253, 49]}}, "conductivity_over_relaxation_time_1e18_per_ohm_m_s": {"300 K": [0.024, 0.24, 2.2, 15], "600 K": [0.019, 0.18, 1.8, 14], "900 K": [0.026, 0.15, 1.5, 12]}, "conductivity_over_relaxation_time_by_axis_1e18_per_ohm_m_s": {"a": {"300 K": [0.024, 0.24, 2.2, 11], "600 K": [0.016, 0.16, 1.5, 8.0], "900 K": [0.013, 0.11, 1.1, 6.5]}, "b": {"300 K": [0.031, 0.31, 3.0, 28], "600 K": [0.029, 0.29, 2.9, 28], "900 K": [0.056, 0.28, 2.8, 27]}, "c": {"300 K": [0.017, 0.17, 1.5, 6.0], "600 K": [0.01, 0.1, 0.95, 4.5], "900 K": [0.008, 0.067, 0.63, 3.5]}}, "undoped_seebeck_coefficient_microvolt_per_K": {"600 K": -489, "900 K": -380}, "undoped_seebeck_coefficient_with_scattering_by_density_of_states_microvolt_per_K": {"600 K": -650, "900 K": -571}, "undoped_seebeck_coefficient_by_axis_microvolt_per_K": {"a": {"600 K": 940, "900 K": 670}, "b": {"600 K": -707, "900 K": -491}, "c": {"600 K": 777, "900 K": 547}}, "undoped_conductivity_over_relaxation_time_1e18_per_ohm_m_s": {"600 K": 0.00057, "900 K": 0.028}, "undoped_conductivity_over_relaxation_time_by_axis_1e18_per_ohm_m_s": {"a": {"600 K": 0.00014, "900 K": 0.005}, "b": {"600 K": 0.0015, "900 K": 0.075}, "c": {"600 K": 9.7e-05, "900 K": 0.0033}}, "undoped_carriers_of_each_sign_per_cm3": {"600 K": 8200000000000000.0, "900 K": 4.3e+17}, "fermi_level_below_the_valence_band_top_eV": {"300 K": [-0.11, -0.05, 0.02, 0.15], "600 K": [-0.28, -0.16, -0.03, 0.14], "900 K": [-0.46, -0.29, -0.11, 0.12]}, "conductivity_mass_in_electron_masses": {"300 K": [1.2, 1.2, 1.3, 1.9], "600 K": [1.5, 1.5, 1.6, 2.1], "900 K": [1.8, 1.8, 1.9, 2.3]}, "seebeck_mass_in_electron_masses": {"300 K": [1.9, 1.9, 1.9, 1.5], "600 K": [1.8, 1.8, 1.8, 1.6], "900 K": [1.8, 1.8, 1.8, 1.7]}, "highest_power_factor_over_relaxation_time_1e10_W_per_m_K2_s": {"300 K": 8.7, "600 K": 16, "900 K": 22}, "doping_at_that_power_factor_per_cm3": {"300 K": 2e+20, "600 K": 3e+20, "900 K": 5e+20}, "seebeck_coefficient_at_that_power_factor_microvolt_per_K": {"300 K": 149, "600 K": 175, "900 K": 175}, "gap_of_these_bands_eV": 1.05}, "ground_state": {"method": "r²SCAN+rVV10", "program": "dft", "energy_above_hull_meV_per_atom": 48, "magnetic_order": "none"}, "notes_on_the_results": {"notes": ["The undoped crystal's own electrons and holes change the coefficient by 10 μV/K or more up to 10¹⁸ per cm³ at 900 K, and the second set's often at heavier doping and lower temperature too. Those values hang on the gap, and on giving electrons and holes the same relaxation time. r²SCAN usually makes a gap too narrow. HSE06 gives these bands a gap of 1.58 eV.", "The bands have a gap of 1.05 eV, against a gap of 1.06 eV without spin–orbit coupling.", "The sums count the calculated bands' states within 1.2 eV of the band edges, with BoltzTraP2's limit on the Fermi function's argument (fd._FD_XMAX) set to 60. For the second set, our script finds the mean squared velocity at each energy in bins of 0.005 meV, on up to eight randomly shifted k-meshes.", "BoltzTraP2 interpolated the bands from 733 k-points that symmetry leaves distinct, and misses further points near the edges by about 1 meV. The crystal's lattice planes lie up to 12.9 Å apart, so each k-point near a band edge was put on a line of 16 across the zone, at right angles to those planes. As a check, the sums were repeated with lines of half as many, and with a Fourier series that is smoother from one line to the next, each time with other random shifts. That changes the given tables of Seebeck coefficients and conductivities by 2% or less, with a coefficient's size taken as at least 86 μV/K and at most 500.", "The undoped values hang on the gap, and the coefficient above all on the assumption that electrons and holes have the same relaxation time. At 600 K they hold only for a perfect crystal, since a real one's defects can outnumber so few carriers. At 300 K so few carriers cross the gap that they aren't given.", "The values without an axis are for grains of all orientations side by side. It can conduct under 5% as well along c as it does at best, so the coefficient there is of little use, and a few carriers of the other sign can set it.", "The remaining notes are on the crystal's structure and ground state.", "At its size, the gap in r²SCAN+rVV10 is typically 20 to 40% too narrow, by our tests, and can be under half the real one."]}, "run_times": {"this_property": ["r²SCAN single point, 2 runs (20 atoms): 14 s (20 k-points) and 29 s (84 k-points) on 4 vCPUs (AMD EPYC).", "r²SCAN single point with band energies (20 atoms, 20 k-points, bands at 66 k-points): 11 s on 16 vCPUs (AMD EPYC).", "r²SCAN single point with band energies, 4 runs (20 atoms, 20 k-points): from 13 s (bands at 5 k-points) to 19 s (bands at 14 k-points) on 4 vCPUs (AMD EPYC), summing to 66 s.", "r²SCAN+SOC single point with band energies, 5 runs (20 atoms, 20 k-points): from 23 s (bands at 24 k-points) to 80 s (bands at 113 k-points) on 16 vCPUs (AMD EPYC), summing to 4.8 min.", "r²SCAN+SOC single point with band energies, 2 runs (20 atoms, 20 k-points): 3.2 min (bands at 175 k-points) and 4.7 min (bands at 176 k-points) on 16 vCPUs (Intel Xeon).", "BoltzTraP2, band interpolation and Boltzmann transport, 3 runs (20 atoms, 15 bands): from 19 s (733 irreducible k-points) to 21 s (549 irreducible k-points) on 4 vCPUs (AMD EPYC), summing to 61 s.", "Together these used 3.6 vCPU-hours."]}}